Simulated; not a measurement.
{"formula": "RbLi4Ag3F12", "space_group": "Im-3", "property": "electric field gradients and quadrupole couplings", "method": {"name": "r²SCAN", "program": "dft", "known_error": "In our tests on 74 crystals, none a known magnet or with a U, 83 quadrupole couplings lay typically 10% from the measured ones, but small ones can be far off, and in four salts with nearly degenerate d orbitals Fe's Mössbauer splittings were mostly 1.6 to 3 times too large."}, "notes": ["The gradients are for atoms at rest. Vzz is the tensor's principal value of largest size. A coupling is the size of eQVzz/h, for the isotope's tabulated quadrupole moment Q (Stone, IAEA, INDC(NDS)-0833, 2021).", "The gradients are those of the magnetic state, whose order, uneven filling of the orbitals or slight distortion can give a site a gradient or an asymmetry that the structure's symmetry forbids. Where it makes a site's atoms differ, the largest is given. An NQR line leaves out the hyperfine field of that order, which would split it.", "The remaining notes are on the crystal's structure and ground state.", "Without a U, r²SCAN can turn an insulating oxide or halide with moments into a metal.", "r²SCAN can give a metal moments that are too large, or that the real one lacks, and can choose the wrong order."], "caution": "Some of these results are doubtful; see the notes after them.", "values": {"sites": {"Rb": {"Vzz_1e21_V_per_m2": 0.0}, "Li": {"Vzz_1e21_V_per_m2": 0.05, "asymmetry": 0.0, "Vzz_axis": "along ⟨111⟩", "isotope": "7Li", "quadrupole_coupling_size_MHz": 0.046, "highest_NQR_line_MHz": 0.023}, "Ag": {"Vzz_1e21_V_per_m2": -14.5, "asymmetry": 0.04}, "F": {"Vzz_1e21_V_per_m2": 12.9, "asymmetry": 0.21}}}, "structure": {"cell": {"a": 7.724}, "sites": [["Rb", "2a", 0, 0, 0], ["Li", "8c", 0.25, 0.25, 0.25], ["Ag", "6b", 0, 0.5, 0.5], ["F", "24g", 0, 0.1872, 0.3125]], "relaxed_in": "r²SCAN", "starting_structure": "a calculated one from the Alexandria database"}, "ground_state": {"method": "r²SCAN", "program": "dft", "energy_above_hull_meV_per_atom": 11, "magnetic_order": "ferromagnetic", "kind_of_order_is_decided_in_this_method": false}, "notes_on_the_results": {"notes": ["Among the atoms of Li, Vzz lies along 4 different directions.", "At Ag and F, a coarser mesh of k-points may change the gradient by up to a quarter, or by 0.04 × 10²¹ V/m² where it is small.", "The remaining notes are on the crystal's structure and ground state.", "The magnetic order is undecided, since the lowest states are too close to rank with confidence.", "The ground state's Fermi level lies less than 0.1 eV above a gap of about 0.9 eV, with 2 electrons between them for every 20 atoms, and less than 0.1 eV below a gap of about 0.9 eV, with 1 hole between them for every 20 atoms."]}, "run_times": {"this_property": ["r²SCAN single point with electric field gradients, 2 runs (20 atoms, spin-polarised): 9 s (8×8×8 k-mesh) and 53 s (864 k-points) on 16 vCPUs."]}}